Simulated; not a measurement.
{"formula": "Gd2MoO6", "space_group": "I4_1/acd", "property": "Mössbauer parameters", "of": {"nucleus": "155Gd"}, "method": {"name": "r²SCAN", "program": "dft", "known_error": "In our tests its isomer shifts missed 17 measured ones by 0.02 mm/s on average, of a range of 0.7."}, "notes": ["The parameters are for atoms at rest. Velocities are for the γ ray of 86.5 keV. The coupling is eQVzz, for the ground level's tabulated quadrupole moment Q of +1270 mb (Stone, IAEA, INDC(NDS)-0833, 2021).", "The isomer shift is against a source in SmPd₃, from the density at the nucleus by a straight line that is fitted to the measured shifts of 17 sites. Thirteen of those sites are in closely related silicides, and none is in an oxide. In our tests on three metals, Vzz was 0.4 to 1.6 times the measured one.", "Spin–orbit coupling is left out, which can move the gradients at and beside Gd. In our tests it moved some heavy elements' by next to nothing, and Bi's in Bi₂Se₃ by over half.", "The gradients are those of the magnetic state, whose order, uneven filling of the orbitals or slight distortion can give a site a gradient or an asymmetry that the structure's symmetry forbids.", "The remaining notes are on the crystal's structure and ground state.", "The gap in r²SCAN is typically 20 to 30% too narrow, by our tests.", "r²SCAN can choose the wrong magnetic order, or give one to a crystal that really has none."], "values": {"sites": {"Gd": {"isomer_shift_mm_per_s": 0.54, "quadrupole_coupling_mm_per_s": 4.3, "Vzz_1e21_V_per_m2": 9.78, "asymmetry": 0.52, "Vzz_axis": "along c"}}}, "structure": {"origin_choice": 2, "cell": {"a": 5.548, "c": 31.24}, "sites": [["Gd", "16d", 0, 0.25, 0.0373], ["Mo", "8a", 0, 0.25, 0.375], ["O", "16e", 0.2427, 0, 0.25], ["O", "32g", 0.1722, 0.0741, 0.8382]], "relaxed_in": "r²SCAN", "starting_structure": "a guess, made by putting other elements into another crystal's structure, and relaxing or resizing it with learned potentials"}, "ground_state": {"method": "r²SCAN", "program": "dft", "energy_above_hull_meV_per_atom": 9, "magnetic_order": "antiferromagnetic"}, "notes_on_the_results": {"notes": ["No hyperfine field is given, since in our tests at Eu and Gd its contact part was 3 to 8 times the whole measured field.", "The remaining notes are on the crystal's structure and ground state.", "The crystal lies 9 meV per atom above another structure of this formula, one from the Materials Project in space group C2/c."]}, "run_times": {"this_property": ["r²SCAN single point with electric field gradients (36 atoms, 100 k-points, spin-polarised): 1.8 min on 16 vCPUs (AMD EPYC)."]}}